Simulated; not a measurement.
{"formula": "C10H9BrCuNS", "space_group": "P-1", "property": "spin–orbit splittings at the band edges", "method": {"name": "r²SCAN with spin–orbit coupling", "program": "dft", "known_error": "In our tests on 11 semiconductors with no atom heavier than tellurium, r²SCAN's split-off energies were typically 5% under the measured ones (in Carrier and Wei, arXiv:cond-mat/0403409), while its gaps are usually too narrow, and its spin splittings have had only one test against measurement (Sakano et al., arXiv:1205.3005)."}, "notes": ["The bands, and so the gap, were made self-consistent with spin–orbit coupling, with no atom moved.", "The crystal has an inversion, which with time reversal keeps every level twofold, so no band's spins are split.", "Coordinates of k are in the reciprocal axes of the conventional cell.", "The remaining notes are on the crystal's structure and ground state.", "r²SCAN binds monovalent Cu in halides too weakly against divalent Cu and the metal, by 0.3 to 0.5 eV for each Cu atom in our tests against measurement. So it makes the real CuCl, CuBr and CuI unstable, and halides with less Cu too stable.", "r²SCAN+rVV10 puts Cu's and Ag's filled d levels too high, so such a compound's gap is typically 0.6 to 1.1 eV too narrow, and can close."], "structure": {"cell": {"a": 7.515, "b": 7.844, "c": 9.336, "alpha": 94.02, "beta": 96.01, "gamma": 110.15}, "sites": [["N", "2i", 0.1444, 0.4594, 0.3297], ["H", "2i", -0.014, 0.4244, 0.1286], ["H", "2i", 0.0132, 0.6287, 0.236], ["H", "2i", 0.2264, 0.833, 0.4133], ["H", "2i", 0.2432, 0.9026, 0.1703], ["H", "2i", 0.3328, 0.5574, 0.0859], ["H", "2i", 0.3776, 0.9787, 0.6601], ["H", "2i", 0.4054, 0.47, 0.784], ["H", "2i", 0.4426, 0.8874, 0.0755], ["H", "2i", 0.4708, 0.7999, 0.8428], ["Cu", "2i", 0.0312, 0.1085, 0.1629], ["C", "2i", 0.0879, 0.5389, 0.2022], ["C", "2i", 0.1256, 0.2822, 0.3235], ["C", "2i", 0.2301, 0.568, 0.4605], ["C", "2i", 0.2582, 0.6398, 0.1326], ["C", "2i", 0.265, 0.7538, 0.4932], ["C", "2i", 0.2807, 0.4669, 0.565], ["C", "2i", 0.3176, 0.8187, 0.1258], ["C", "2i", 0.3505, 0.8347, 0.6319], ["C", "2i", 0.3681, 0.5492, 0.7035], ["C", "2i", 0.402, 0.7339, 0.7356], ["S", "2i", 0.2142, 0.2408, 0.4898], ["Br", "2i", 0.1996, 0.1737, 0.938]], "relaxed_in": "r²SCAN+rVV10", "starting_structure": "a measured one from the Crystallography Open Database"}, "values": {"r²SCAN_gap_without_the_coupling_eV": 2.12, "r²SCAN_gap_with_the_coupling_eV": 2.11, "valence_top_at": "zone-boundary point k = (0.5, 0, −0.5)", "conduction_bottom_at": "zone-boundary point k = (0, 0.5, −0.5)", "valence_spin_splitting_meV": 0, "valence_spin_splitting_coefficient_α_eV_Å": 0, "conduction_spin_splitting_meV": 0, "conduction_spin_splitting_coefficient_α_eV_Å": 0}, "ground_state": {"method": "r²SCAN+rVV10", "program": "dft", "energy_above_hull_meV_per_atom": 264, "magnetic_order": "none"}, "notes_on_the_results": {"notes": ["Without the coupling, neither edge is a threefold level that lies clear of the other bands, so no split-off energy is given.", "The remaining notes are on the crystal's structure and ground state.", "Its volume ends 7% smaller than in the measured structure from which it began. The calculation leaves out thermal and zero-point expansion."]}, "run_times": {"this_property": ["r²SCAN single point, 2 runs (46 atoms): 7 s (3×3×3 k-mesh) and 15 s (80 k-points) on 16 vCPUs (AMD EPYC).", "r²SCAN single point with band energies, 3 runs (46 atoms, 3×3×3 k-mesh): from 8 s (bands at 15 k-points) to 15 s (bands at 107 k-points) on 16 vCPUs (AMD EPYC), summing to 36 s.", "r²SCAN+SOC single point with band energies (46 atoms, 3×3×3 k-mesh, with a search for the band edges over many further k-points): 23 s on 16 vCPUs (AMD EPYC).", "Together these used 22 vCPU-minutes."]}}